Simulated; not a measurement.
{"material": "amorphous Al₇₆Si₁₆Y₈ oxide", "family": "silicate glasses and oxynitrides", "design": {"base": "Al", "second": "Si", "second_percent": 16, "third": "Y", "third_percent": 8, "fourth": null, "fourth_percent": 0, "nitrogen": 0}, "nominal_atomic_percent": {"Al": 29.46, "O": 61.24, "Si": 6.2, "Y": 3.1}, "method": "One cell of this glass, which learned potentials quenched from the melt and DFT then relaxed. One cell's values scatter about the glass's. Springs kept the hot anions from pairing. So fast a quench leaves more disorder than a real glass has, and the composition may really crystallise or unmix. VASP then calculated the cells in r²SCAN+rVV10 at one k-point, without spin. A cell counts as relaxed if no force is over 0.15 eV/Å. A learned potential proposes how the ions follow a strain or a field, and directions in which it slides are pinned. That can leave one cell's modulus a fifth too high. The moduli are Voigt's averages, an upper bound. Neighbours are counted within 1.32 times the cation's usual distance to its three nearest anions, and their means are over the cations. The mean bond length averages each kind of bond's median. The formation energy is from the elements' crystals and molecules, whose runs had their own cutoff and k-meshes, with no correction. The electrons' responses are plain r²SCAN's. The spectrum is of independent electrons on a finer mesh, with the empty bands raised by HSE06's shift. Tauc's line is fitted where α is 30,000 to 200,000 per cm, and no gap is given where it ends well below the cells' lowest transitions. The index is at 633 nm, from ε∞ in a finite field, with that spectrum's dispersion.", "check_against_measurements": {"summary": "Against measurements on dense films and bulk glasses of oxides and oxynitrides, this method's mean error, and its root-mean-square error in a change, were: density 1% low and 5% (45 cases); Young's modulus 18% low and 21% (29 cases); index 1% high and 3% (34 cases); dielectric constant κ 3% low and 37% (76 cases); Tauc gap 13% low and 23% (31 cases, and 1 with no value). Over amorphous materials of all sorts, they were 1% high and 2% for 50 bond lengths, and 1% high and 13% for 53 coordination numbers. No formation energy or thermal conductivity was compared.", "properties": {"density": {"bar": "met", "least_change_taken_as_resolved": "12%"}, "Young's modulus": {"bar": "missed, with an error in a change of 21% (23% among films), against a bar of 11% and 64% for predicting no change", "least_change_taken_as_resolved": "26%"}, "refractive index": {"bar": "missed, with an error in a change of 4.1% among films, against a bar of 3.5% and 19% for predicting no change", "least_change_taken_as_resolved": "7%"}, "dielectric constant κ": {"bar": "missed, with an error in a change of 37% (45% among films), against a bar of 15% and 90% for predicting no change", "least_change_taken_as_resolved": "45%"}, "Tauc gap": {"bar": "missed, with an error in a change of 23%, against a bar of 9% and 39% for predicting no change", "least_change_taken_as_resolved": "26%"}, "mean bond length": {"bar": "missed, with an error in a change of 2.7% among films, against a bar of 2% and 22% for predicting no change", "least_change_taken_as_resolved": "4%"}, "mean coordination number": {"bar": "missed, with an error in a change of 13% (15% among films), against a bar of 10% and 69% for predicting no change", "least_change_taken_as_resolved": "17%"}}}, "atoms_in_the_cell": {"Al": 29, "O": 60, "Si": 6, "Y": 3}, "density_g_per_cm3": 3.285, "youngs_modulus_gpa": 124.637, "mean_coordination": 4.605, "mean_bond_length_angstrom": 1.85, "formation_energy_ev_per_atom": -3.229, "static_dielectric_constant": 9.783, "refractive_index": 1.683, "tauc_gap_ev": 6.091, "bulk_modulus_gpa": 92.925, "shear_modulus_gpa": 48.822, "electronic_dielectric_constant": 2.789, "hse06_gap_between_levels_at_gamma_ev": 5.629, "failures": [], "structure_from_the_learned_potential": {"cubic_cell_side_angstrom": 10.337, "positions_angstrom": {"Al": [[8.857, 9.763, 2.414], [3.636, 7.426, 7.861], [6.618, 8.404, 1.107], [9.344, 9.428, 5.046], [5.332, 9.188, 9.205], [3.554, 10.083, 7.15], [7.92, 4.426, 5.106], [2.152, 4.83, 8.261], [7.22, 1.722, 7.903], [0.858, 8.107, 8.057], [4.885, 3.47, 6.732], [2.138, 8.827, 5.154], [9.242, 6.668, 3.365], [9.408, 7.043, 0.45], [8.35, 2.244, 0.469], [3.187, 0.921, 10.146], [7.249, 1.24, 4.778], [1.535, 6.81, 2.82], [4.844, 3.661, 9.452], [6.631, 9.3, 6.721], [3.214, 4.209, 1.914], [3.584, 1.13, 4.36], [1.107, 1.123, 7.917], [4.673, 6.267, 0.146], [5.27, 9.223, 4.035], [1.059, 6.09, 5.748], [7.494, 4.406, 2.303], [6.271, 6.704, 3.081], [8.612, 6.881, 6.412]], "O": [[5.861, 2.821, 8.125], [2.106, 6.577, 8.296], [9.911, 2.85, 0.845], [1.378, 4.606, 6.646], [1.186, 4.3, 9.576], [5.824, 9.828, 0.461], [6.832, 7.896, 9.508], [9.206, 4.457, 6.284], [4.642, 0.278, 3.173], [5.568, 6.965, 1.44], [5.857, 5.365, 9.41], [6.41, 2.342, 3.708], [8.726, 0.503, 4.051], [2.71, 10.219, 1.117], [4.029, 4.776, 4.789], [0.634, 9.553, 5.447], [1.832, 3.139, 1.602], [3.664, 9.792, 5.247], [6.225, 4.051, 5.599], [0.082, 6.76, 1.821], [8.387, 5.836, 10.045], [1.619, 1.698, 9.668], [0.212, 10.334, 2.054], [2.0, 8.587, 3.198], [0.306, 9.927, 8.241], [6.03, 4.873, 3.234], [6.582, 8.609, 2.928], [2.547, 1.135, 6.971], [5.031, 8.802, 7.328], [10.088, 7.863, 9.418], [3.925, 10.297, 8.896], [8.078, 0.809, 1.478], [5.029, 7.338, 4.351], [0.442, 6.122, 4.128], [8.617, 3.801, 3.537], [7.775, 1.819, 6.289], [8.088, 6.248, 4.825], [0.015, 7.125, 6.712], [6.293, 10.104, 5.212], [4.408, 2.169, 0.071], [4.221, 3.088, 2.863], [4.415, 2.396, 5.327], [8.246, 8.675, 6.307], [0.57, 2.841, 4.96], [4.454, 6.313, 6.797], [2.441, 8.658, 7.176], [3.711, 3.992, 8.028], [8.456, 8.576, 1.029], [3.924, 4.692, 0.346], [0.091, 2.457, 7.566], [7.468, 6.328, 7.537], [4.232, 7.66, 9.508], [2.548, 6.989, 5.19], [7.9, 6.166, 2.297], [2.04, 0.922, 3.511], [8.36, 1.654, 9.211], [2.841, 5.818, 2.428], [7.076, 3.303, 1.011], [9.204, 8.422, 3.61], [6.852, 10.268, 8.17]], "Si": [[1.786, 10.058, 2.404], [4.091, 6.303, 5.252], [5.216, 3.602, 4.153], [1.047, 3.038, 0.174], [0.15, 3.462, 6.352], [7.182, 6.288, 9.096]], "Y": [[5.713, 1.437, 1.701], [8.76, 9.737, 9.405], [0.037, 2.198, 3.105]]}}, "structure_relaxed_by_dft": {"cubic_cell_side_angstrom": 10.325, "positions_angstrom": {"Al": [[8.849, 9.748, 2.41], [3.636, 7.423, 7.85], [6.608, 8.399, 1.107], [9.335, 9.43, 5.047], [5.331, 9.182, 9.185], [3.549, 10.073, 7.132], [7.909, 4.436, 5.092], [2.148, 4.829, 8.258], [7.209, 1.721, 7.9], [0.864, 8.093, 8.052], [4.872, 3.475, 6.724], [2.135, 8.817, 5.149], [9.23, 6.667, 3.36], [9.393, 7.029, 0.452], [8.334, 2.228, 0.475], [3.185, 0.915, 10.128], [7.246, 1.238, 4.774], [1.536, 6.806, 2.818], [4.838, 3.657, 9.442], [6.617, 9.292, 6.709], [3.21, 4.202, 1.915], [3.58, 1.129, 4.35], [1.103, 1.12, 7.902], [4.652, 6.265, 0.154], [5.257, 9.208, 4.028], [1.055, 6.08, 5.743], [7.49, 4.403, 2.288], [6.267, 6.7, 3.081], [8.604, 6.885, 6.408]], "O": [[5.858, 2.828, 8.115], [2.103, 6.576, 8.294], [9.897, 2.828, 0.842], [1.374, 4.606, 6.647], [1.174, 4.297, 9.565], [5.813, 9.82, 0.458], [6.825, 7.89, 9.496], [9.193, 4.455, 6.271], [4.632, 0.274, 3.165], [5.561, 6.956, 1.44], [5.839, 5.362, 9.404], [6.408, 2.339, 3.707], [8.716, 0.502, 4.044], [2.709, 10.185, 1.099], [4.027, 4.757, 4.793], [0.641, 9.568, 5.428], [1.835, 3.134, 1.599], [3.659, 9.776, 5.235], [6.225, 4.043, 5.598], [0.087, 6.76, 1.82], [8.373, 5.817, 10.04], [1.618, 1.694, 9.652], [0.211, 10.309, 2.039], [1.998, 8.574, 3.199], [0.31, 9.908, 8.232], [6.034, 4.867, 3.235], [6.575, 8.6, 2.926], [2.544, 1.136, 6.956], [5.021, 8.778, 7.311], [10.072, 7.84, 9.403], [3.925, 10.289, 8.871], [8.056, 0.809, 1.499], [5.026, 7.324, 4.347], [0.44, 6.119, 4.125], [8.612, 3.808, 3.528], [7.783, 1.788, 6.292], [8.074, 6.256, 4.82], [0.017, 7.124, 6.699], [6.285, 10.091, 5.202], [4.397, 2.169, 0.068], [4.219, 3.084, 2.86], [4.416, 2.386, 5.326], [8.243, 8.68, 6.321], [0.58, 2.84, 4.954], [4.448, 6.3, 6.792], [2.439, 8.647, 7.16], [3.701, 3.988, 8.024], [8.445, 8.565, 1.026], [3.911, 4.688, 0.346], [0.083, 2.451, 7.56], [7.464, 6.317, 7.528], [4.226, 7.658, 9.499], [2.542, 6.979, 5.186], [7.893, 6.163, 2.295], [2.043, 0.921, 3.491], [8.345, 1.632, 9.207], [2.847, 5.81, 2.441], [7.061, 3.301, 1.002], [9.192, 8.416, 3.616], [6.808, 10.261, 8.163]], "Si": [[1.787, 10.039, 2.391], [4.08, 6.29, 5.245], [5.219, 3.592, 4.15], [1.044, 3.03, 0.173], [0.151, 3.459, 6.346], [7.169, 6.276, 9.088]], "Y": [[5.703, 1.437, 1.701], [8.747, 9.705, 9.369], [0.034, 2.19, 3.104]]}}, "run_times": ["melt and quench on the learned potential PET-MAD-S 1.6 (with VASP's single points, to correct its pressure), 6 runs (98 to 101 atoms): 2,218 to 7,025 s each on 4 vCPUs (AMD EPYC, Intel Xeon).", "r²SCAN+rVV10 relaxation in VASP, 6 runs (98 to 101 atoms): 264 to 440 s each on 16 vCPUs (AMD EPYC, Intel Xeon).", "r²SCAN response to a field in VASP, 4 runs (98 atoms): 652 to 938 s each on 16 vCPUs (AMD EPYC, Intel Xeon).", "r²SCAN+rVV10 force constants in VASP, 4 runs (98 atoms): 330 to 690 s each on 16 vCPUs (AMD EPYC, Intel Xeon).", "r²SCAN+rVV10 elastic constants in VASP, 6 runs (98 to 101 atoms): 651 to 964 s each on 16 vCPUs (AMD EPYC, Intel Xeon).", "HSE06 levels in VASP, 4 runs (98 atoms): 141 to 178 s each on 16 vCPUs (AMD EPYC).", "r²SCAN optical spectrum in VASP, 4 runs (98 atoms): 259 to 585 s each on 16 vCPUs (AMD EPYC, Intel Xeon)."]}